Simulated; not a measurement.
{"formula": "Cr4GaC2P", "space_group": "P-6m2", "property": "relaxed structure and formation energy", "method": {"name": "r²SCAN", "program": "dft", "known_error": "On magnetic metals in our tests, it missed measured formation enthalpies by 0.08 eV per atom and volumes by 2% on average. Its competing phases and elements may have used any of our builds. Put on one zero, their energies agreed within 0.13 meV per atom in nine of ten, but about one magnetic run in fifty ended in another state."}, "notes": ["A learned potential took the relaxation's first steps, and DFT finished it. No distortion of lower symmetry was looked for, except any that an order of spins or orbitals brings, so the crystal may be unstable against one.", "The hull is built from a list of measured and predicted phases of these elements, in the same method. Most of those were relaxed by a learned potential and then loosely by DFT, which in a few left the potential's cell as it was.", "In our tests the cohesive energies of 22 transition metals missed by 0.4 eV per atom on average, and a compound carries its elements' errors in proportion.", "The states at the Fermi level are averaged over about 0.1 eV.", "A label such as Cr1 counts that element's sites, in the structure's order.", "Our list of phases has no other structure of this formula, so none was compared.", "r²SCAN puts the magnetic metals Cr, Fe and Co too low in energy beside many of their compounds, so one that has been made can seem unstable, most of all where that element is among its competing phases. In our tests, the formation energies of CoSb, Co₂P, Zr₂Co, HfCo₂, FeGe, FeSi and Cr₃Si lay about 0.1 to 0.2 eV per atom above measured ones, but those of Pt's alloys with Cr or Fe (CrPt₃, FePt, FePt₃ and Fe₃Pt) lay about as far below.", "r²SCAN can give a metal moments that are too large, or that the real one lacks, and can choose the wrong order."], "values": {"formation_energy_eV_per_atom": -0.161, "energy_above_hull_meV_per_atom": 43, "cohesive_energy_eV_per_atom": 4.59, "band_gap_eV": 0.0, "states_at_fermi_level_per_eV_per_atom": 0.54, "unenhanced_sommerfeld_coefficient_mJ_per_K2_per_mol_of_atoms": 1.27, "density_g_per_cm3": 6.01, "volume_Å3_per_atom": 11.5, "magnetic_order": "ferrimagnetic", "kind_of_order_is_decided_in_this_method": true, "net_moment_μB_per_formula_unit": 0.17, "dimensions_of_bonding": 3, "is_polar": false, "nearest_neighbours_Å": {"Cr–C": 2.0, "Cr–P": 2.41, "Cr–Ga": 2.71}, "neighbours": {"Cr1": "3 C at 2.06 Å, 3 P at 2.41 Å and 9 Cr (3 at 2.70 and 6 at 3.03 Å) [CrC₃P₃ octahedron, angles 78 to 95°]", "Cr2": "3 C at 2.00 Å, 9 Cr (3 at 2.70 and 6 at 3.03 Å) and 3 Ga at 2.71 Å", "Ga": "6 Cr at 2.71 Å and 6 Ga at 3.03 Å [anticuboctahedron]", "C": "6 Cr (3 at 2.00 and 3 at 2.06 Å)", "P": "6 Cr at 2.41 Å"}, "lowest_mixture_of_other_formulas": [{"formula": "Cr2GaC", "space_group": "P6_3/mmc", "share_of_atoms": 0.5, "formation_energy_eV_per_atom": -0.105, "structure_is_from": "the Materials Project"}, {"formula": "Cr2P", "space_group": "P-62m", "share_of_atoms": 0.375, "formation_energy_eV_per_atom": -0.406, "structure_is_from": "the Materials Project"}, {"formula": "C", "share_of_atoms": 0.125}], "energy_above_that_mixture_meV_per_atom": 43}, "structure": {"cell": {"a": 3.03, "c": 11.572}, "sites": [["Cr", "2g", 0, 0, 0.3564], ["Cr", "2h", "1/3", "2/3", 0.1785], ["Ga", "1a", 0, 0, 0], ["C", "2i", "2/3", "1/3", 0.2621], ["P", "1d", "1/3", "2/3", 0.5]], "relaxed_in": "r²SCAN", "before_relaxation": {"source": "a calculated one from the Open Quantum Materials Database", "space_group": "P-6m2", "cell": {"a": 2.933, "c": 11.745}, "sites": [["Cr", "2g", 0, 0, 0.3558], ["Cr", "2h", "1/3", "2/3", 0.1782], ["Ga", "1a", 0, 0, 0], ["C", "2i", "2/3", "1/3", 0.2613], ["P", "1d", "1/3", "2/3", 0.5]]}}, "notes_on_the_results": {"notes": ["Through its 3 C and 3 P, Cr1 shares a face with 1 Cr, edges with 9 Cr, and corners with 9 Cr (Cr–C/P–Cr 137 to 177°). Through its 3 C, Cr2 shares edges with 3 Cr, and corners with 9 Cr (Cr–C–Cr 99 to 177°). That count leaves out Ga.", "The formation energy is relative to antiferromagnetic bcc Cr, α-Ga, graphite and black P (measured enthalpies usually start from red P or else from white P, which lies higher)."]}, "run_times": {"relaxation_and_ground_state": ["The learned potential PET-OMat, first guess at the structure, which DFT may not use (8 atoms): 10 s on 4 vCPUs (AMD EPYC).", "r²SCAN single point, 20 runs: from 19 s (8 atoms, 676 k-points, light settings) to 57 s (8 atoms, 1,280 k-points, spin-polarised) on 4 vCPUs (Intel Xeon), summing to 12 min.", "r²SCAN single point, 9 runs (16 atoms, 392 k-points, spin-polarised, light settings): 10 to 37 s each on 16 vCPUs, summing to 2.8 min.", "r²SCAN relaxation, 4 runs (spin-polarised): from 17 s (8 atoms, 676 k-points, 10 steps) to 38 s (16 atoms, 240 k-points, 7 steps) on 16 vCPUs, summing to 1.8 min.", "r²SCAN single point with band energies (8 atoms, 1,280 k-points, bands at 216 k-points, spin-polarised): 10 s on 16 vCPUs (AMD EPYC).", "Together these used 2.1 vCPU-hours."]}}